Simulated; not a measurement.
{"material": "amorphous B₀.₉Al₀.₁O₁.₂₉N₀.₁₄ on GaN", "family": "amorphous insulators on GaN and silicon carbide", "design": {"channel": "GaN", "host": "B", "guest": "Al", "share": 0.1, "nitrogen": 0.1}, "what": "one cell of amorphous B₀.₉Al₀.₁O₁.₂₉N₀.₁₄", "formula": "Al6B50N8O72", "method": "Quenched from the melt with the learned potential PET-MAD, which also gave the vibrations, and relaxed with its cell in r²SCAN (our DFT code). The gap with vibrations is from one snapshot, so its difference from the gap at rest is noisy. A gap is at Γ. It passes over one filled level for every 20 anions, and up to as many empty ones that are spread over fewer than ten atoms. The optical permittivity is from r²SCAN in VASP.", "check_against_measurements": {"summary": "Barriers for holes were compared with 18 photoemission values from three groups, mostly of simple oxides on GaN. A change of insulator within one group's values was 0.63 eV off, against 1.03 eV for predicting no change, but among the metal oxides alone it was hardly better than predicting no change. Barriers for electrons failed the same check (1.6 eV off, no better than no change), and oxynitrides, the interface's own dipole and the other properties are unchecked.", "properties": {"barrier for holes": {"bar": "missed, with an error in a change of 0.63 eV, where 0.5 was allowed and predicting no change gives 1.03", "least_change_taken_as_resolved": "0.65 eV"}}, "failed": {"barrier for electrons": "an error in a change of 1.63 eV, against a bar of 0.50 and 1.60 for predicting no change"}}, "known_limit": "Against 12 measured cases on GaN and SiC, ten of this method's conduction edges were within about 0.8 eV, as often high as low. MgO's was about 3 eV too low, and that of an oxide of Al and Ti 1.5 eV too high. So a change in the barrier for electrons between insulators was no better than predicting none.", "caveats": ["By our own rule, a cell is partly crystallised if its cations' strongest Bragg peak is over half a perfect crystal's. Glassy ones have 0.15 to 0.4 of it, and some lie between.", "The hybrid's gaps of these glasses can miss those of real films by about 2 eV either way. Silica's is 9.9 eV against a measured 8.9 (Afanas'ev and Stesmans, 2000), and MgO's barriers on GaN are 2.3 eV for holes and 0.1 for electrons, against a measured 1.2 and 2.8 (Supardan and colleagues, 2019)."], "quench_ps": 13.8, "partly_crystallised": false, "density_g_cm3": 1.748, "optical_permittivity_zz": 2.193, "gap_ev": {"r2scan": 5.246, "hse06": 6.213, "dielectric_dependent_pbe0": 8.895, "dielectric_dependent_pbe0_with_vibrations": 8.044}, "cations": {"Al": {"anions_around": 4.0, "median_bond_angstrom": 1.751}, "B": {"anions_around": 2.98, "median_bond_angstrom": 1.372}}, "largest_force_left_ev_angstrom": 1.341, "structure_from_learned_potential": {"lattice_angstrom": [[12.568, 0.0, 0.0], [0.0, 12.568, 0.0], [0.0, 0.0, 12.568]], "sites_fractional": [["O", 0.0452, 0.3959, 0.0419], ["O", 0.2221, 0.9523, 0.3435], ["O", 0.7445, 0.3469, 0.9922], ["B", 0.3737, 0.878, 0.8762], ["O", 0.1502, 0.288, 0.2787], ["B", 0.284, 0.6366, 0.296], ["B", 0.4894, 0.1673, 0.4784], ["O", 0.0721, 0.8154, 0.2515], ["O", 0.7493, 0.2578, 0.564], ["O", 0.752, 0.5329, 0.7228], ["O", 0.8914, 0.6631, 0.0286], ["B", 0.1708, 0.7909, 0.6965], ["B", 0.4692, 0.06, 0.2256], ["O", 0.4044, 0.9398, 0.6336], ["B", 0.1673, 0.0235, 0.4026], ["B", 0.1242, 0.8995, 0.5471], ["O", 0.1374, 0.1217, 0.3642], ["Al", 0.1766, 0.8207, 0.3438], ["O", 0.4687, 0.7609, 0.6282], ["B", 0.2067, 0.365, 0.3315], ["Al", 0.6687, 0.1321, 0.2227], ["O", 0.1805, 0.3917, 0.5684], ["B", 0.4498, 0.9817, 0.5467], ["O", 0.6564, 0.427, 0.141], ["O", 0.1554, 0.4431, 0.3852], ["B", 0.6512, 0.1532, 0.8707], ["O", 0.7445, 0.2156, 0.3075], ["O", 0.6331, 0.8805, 0.3392], ["B", 0.2753, 0.045, 0.1639], ["O", 0.6779, 0.8377, 0.6348], ["O", 0.7151, 0.0042, 0.2203], ["O", 0.7993, 0.6296, 0.1911], ["B", 0.6851, 0.6355, 0.4137], ["O", 0.0973, 0.8502, 0.9588], ["B", 0.1566, 0.4692, 0.4927], ["O", 0.1185, 0.8124, 0.4784], ["O", 0.134, 0.9996, 0.5056], ["O", 0.9441, 0.1382, 0.599], ["B", 0.5974, 0.5795, 0.9882], ["B", 0.8419, 0.5981, 0.099], ["B", 0.822, 0.341, 0.5678], ["B", 0.7793, 0.1052, 0.7341], ["B", 0.7997, 0.2568, 0.2265], ["N", 0.36, 0.2017, 0.8081], ["O", 0.7493, 0.7019, 0.3549], ["Al", 0.9402, 0.4133, 0.147], ["B", 0.7031, 0.9052, 0.2567], ["N", 0.3265, 0.3669, 0.3195], ["O", 0.4827, 0.4305, 0.2211], ["O", 0.5225, 0.9143, 0.4842], ["O", 0.6908, 0.5305, 0.982], ["N", 0.7657, 0.8218, 0.2069], ["O", 0.4318, 0.0827, 0.5165], ["B", 0.1166, 0.1646, 0.8778], ["O", 0.8867, 0.562, 0.8691], ["B", 0.7073, 0.4411, 0.4573], ["O", 0.1526, 0.7629, 0.7999], ["B", 0.9253, 0.6505, 0.9243], ["O", 0.2418, 0.1428, 0.2046], ["B", 0.8353, 0.8595, 0.1222], ["B", 0.3549, 0.2877, 0.3966], ["O", 0.3554, 0.4626, 0.9647], ["O", 0.4536, 0.8478, 0.956], ["N", 0.261, 0.7063, 0.3781], ["B", 0.0819, 0.7827, 0.88], ["O", 0.5497, 0.1926, 0.8828], ["O", 0.8032, 0.4305, 0.5098], ["B", 0.246, 0.4559, 0.9768], ["O", 0.3834, 0.0242, 0.1732], ["O", 0.6164, 0.679, 0.4815], ["O", 0.6815, 0.098, 0.7833], ["B", 0.2568, 0.6034, 0.1091], ["B", 0.993, 0.8791, 0.2303], ["O", 0.227, 0.6495, 0.199], ["O", 0.632, 0.3611, 0.4603], ["B", 0.7262, 0.4435, 0.0488], ["B", 0.7727, 0.7168, 0.252], ["O", 0.6885, 0.5281, 0.397], ["B", 0.2385, 0.301, 0.5611], ["O", 0.1941, 0.3752, 0.9281], ["B", 0.4066, 0.5341, 0.0259], ["O", 0.8364, 0.4854, 0.0842], ["B", 0.5078, 0.7616, 0.953], ["O", 0.0318, 0.5152, 0.1754], ["B", 0.0977, 0.3357, 0.9615], ["B", 0.7382, 0.2452, 0.0226], ["B", 0.9052, 0.2171, 0.6621], ["N", 0.7602, 0.8587, 0.8202], ["O", 0.2719, 0.2616, 0.4632], ["O", 0.7195, 0.1642, 0.9539], ["O", 0.1651, 0.197, 0.786], ["B", 0.7213, 0.854, 0.7226], ["O", 0.7516, 0.2124, 0.1282], ["O", 0.451, 0.2396, 0.4073], ["O", 0.3615, 0.5566, 0.2908], ["O", 0.1369, 0.5682, 0.5233], ["O", 0.7898, 0.8783, 0.0201], ["O", 0.9898, 0.7175, 0.8759], ["Al", 0.1805, 0.9609, 0.974], ["B", 0.55, 0.9383, 0.3759], ["O", 0.5918, 0.179, 0.5125], ["B", 0.6566, 0.2666, 0.5081], ["B", 0.417, 0.8378, 0.6797], ["O", 0.9533, 0.9557, 0.3028], ["B", 0.5536, 0.453, 0.1463], ["O", 0.2984, 0.9432, 0.9023], ["O", 0.2372, 0.7328, 0.6356], ["B", 0.2651, 0.2152, 0.7488], ["O", 0.8869, 0.3158, 0.2213], ["B", 0.3887, 0.4534, 0.278], ["N", 0.8893, 0.9847, 0.4942], ["O", 0.0554, 0.2453, 0.9307], ["N", 0.5657, 0.6775, 0.9539], ["O", 0.9381, 0.8793, 0.1337], ["O", 0.91, 0.3221, 0.6288], ["O", 0.5169, 0.5138, 0.0495], ["O", 0.3911, 0.8254, 0.7837], ["O", 0.116, 0.0699, 0.9202], ["O", 0.2119, 0.9834, 0.1062], ["B", 0.1764, 0.1798, 0.2811], ["Al", 0.1994, 0.6892, 0.5101], ["Al", 0.5757, 0.7866, 0.5502], ["O", 0.2759, 0.2479, 0.6459], ["B", 0.0942, 0.4878, 0.0942], ["B", 0.9239, 0.9696, 0.4005], ["O", 0.5364, 0.1358, 0.1902], ["O", 0.1215, 0.8819, 0.6546], ["O", 0.361, 0.6176, 0.0735], ["O", 0.4939, 0.0112, 0.3242], ["N", 0.193, 0.525, 0.0525], ["O", 0.8049, 0.0268, 0.6633], ["O", 0.8444, 0.1911, 0.7508], ["B", 0.8169, 0.5464, 0.7938], ["B", 0.7778, 0.8671, 0.9209], ["B", 0.8825, 0.0476, 0.5851], ["B", 0.454, 0.1947, 0.8409]]}, "structure_after_r2scan": {"lattice_angstrom": [[12.041, -0.097, 0.545], [-0.097, 12.833, 0.02], [0.545, 0.02, 12.112]], "sites_fractional": [["O", 0.0393, 0.3339, 0.0945], ["O", 0.1665, 0.9697, 0.3377], ["O", 0.7515, 0.3506, 0.994], ["B", 0.3979, 0.8946, 0.9012], ["O", 0.1492, 0.2894, 0.2946], ["B", 0.2506, 0.6439, 0.2692], ["B", 0.5191, 0.1987, 0.4619], ["O", 0.013, 0.8257, 0.2636], ["O", 0.6941, 0.3364, 0.6433], ["O", 0.7696, 0.4664, 0.7602], ["O", 0.9488, 0.6308, 0.0262], ["B", 0.2165, 0.7874, 0.6885], ["B", 0.4064, 0.0129, 0.223], ["O", 0.4698, 0.0105, 0.6278], ["B", 0.1613, 0.0381, 0.4279], ["B", 0.1317, 0.8976, 0.5652], ["O", 0.1727, 0.1421, 0.407], ["Al", 0.127, 0.8273, 0.3379], ["O", 0.5197, 0.8386, 0.677], ["B", 0.1926, 0.3653, 0.3601], ["Al", 0.6305, 0.0932, 0.1895], ["O", 0.219, 0.4361, 0.5862], ["B", 0.4971, 0.0102, 0.5181], ["O", 0.659, 0.4365, 0.1522], ["O", 0.1239, 0.4239, 0.425], ["B", 0.6287, 0.1582, 0.8504], ["O", 0.6923, 0.1575, 0.2999], ["O", 0.6152, 0.8788, 0.284], ["B", 0.1884, 0.0161, 0.2181], ["O", 0.7302, 0.9003, 0.5798], ["O", 0.7039, 0.9864, 0.1403], ["O", 0.8301, 0.6324, 0.1933], ["B", 0.698, 0.667, 0.4185], ["O", 0.1282, 0.7904, 0.9735], ["B", 0.1586, 0.4853, 0.5119], ["O", 0.1051, 0.8222, 0.4906], ["O", 0.1501, 0.9995, 0.5326], ["O", 0.9255, 0.1986, 0.5513], ["B", 0.6122, 0.5662, 0.9708], ["B", 0.8773, 0.5845, 0.1049], ["B", 0.7829, 0.414, 0.6414], ["B", 0.7866, 0.123, 0.7204], ["B", 0.7449, 0.2282, 0.2328], ["N", 0.3266, 0.1923, 0.7768], ["O", 0.7539, 0.7337, 0.3425], ["Al", 0.9152, 0.3844, 0.1815], ["B", 0.6968, 0.8946, 0.195], ["N", 0.3157, 0.3792, 0.3487], ["O", 0.4709, 0.4519, 0.2292], ["O", 0.5313, 0.9149, 0.4633], ["O", 0.7152, 0.5334, 0.984], ["N", 0.7761, 0.8147, 0.1624], ["O", 0.4966, 0.0938, 0.4507], ["B", 0.1056, 0.1092, 0.9085], ["O", 0.9266, 0.5298, 0.866], ["B", 0.7085, 0.4855, 0.48], ["O", 0.2239, 0.7574, 0.7957], ["B", 0.9829, 0.6112, 0.9184], ["O", 0.1431, 0.1205, 0.217], ["B", 0.8572, 0.8493, 0.0713], ["B", 0.3719, 0.3106, 0.4203], ["O", 0.3702, 0.4009, 0.9916], ["O", 0.4888, 0.8274, 0.9183], ["N", 0.2279, 0.7246, 0.3432], ["B", 0.14, 0.7404, 0.8787], ["O", 0.5188, 0.1792, 0.8496], ["O", 0.7744, 0.496, 0.5638], ["B", 0.2579, 0.3815, 0.0205], ["O", 0.3045, 0.0218, 0.1868], ["O", 0.6337, 0.7083, 0.5031], ["O", 0.6835, 0.1, 0.7685], ["B", 0.2454, 0.563, 0.0977], ["B", 0.0105, 0.9079, 0.1856], ["O", 0.2025, 0.635, 0.1686], ["O", 0.6473, 0.3946, 0.467], ["B", 0.7385, 0.4462, 0.0554], ["B", 0.7909, 0.7273, 0.2339], ["O", 0.7034, 0.5616, 0.4021], ["B", 0.243, 0.3326, 0.5945], ["O", 0.2111, 0.2884, 0.9982], ["B", 0.411, 0.4952, 0.0185], ["O", 0.8504, 0.4747, 0.0955], ["B", 0.5288, 0.7358, 0.9115], ["O", 0.0215, 0.4712, 0.2126], ["B", 0.1014, 0.2601, 0.0275], ["B", 0.7117, 0.2541, 0.016], ["B", 0.8917, 0.2613, 0.6402], ["N", 0.8111, 0.9004, 0.7614], ["O", 0.3208, 0.2845, 0.5229], ["O", 0.6823, 0.1864, 0.9386], ["O", 0.1257, 0.1579, 0.8086], ["B", 0.7861, 0.9369, 0.659], ["O", 0.6994, 0.212, 0.1232], ["O", 0.4716, 0.2661, 0.3919], ["O", 0.3231, 0.5619, 0.2884], ["O", 0.1337, 0.5853, 0.5199], ["O", 0.8249, 0.8408, 0.9613], ["O", 0.0644, 0.6589, 0.8556], ["Al", 0.1749, 0.9147, 0.007], ["B", 0.5239, 0.9118, 0.3438], ["O", 0.5866, 0.2286, 0.5398], ["B", 0.6421, 0.322, 0.5504], ["B", 0.4671, 0.9268, 0.7036], ["O", 0.9489, 0.0004, 0.2381], ["B", 0.5529, 0.4596, 0.1498], ["O", 0.3198, 0.906, 0.9822], ["O", 0.2729, 0.7423, 0.6012], ["B", 0.2157, 0.2059, 0.7533], ["O", 0.8283, 0.295, 0.244], ["B", 0.3676, 0.4661, 0.2888], ["N", 0.9204, 0.0364, 0.4468], ["O", 0.0537, 0.1744, 0.9935], ["N", 0.5753, 0.6459, 0.9104], ["O", 0.9588, 0.8872, 0.084], ["O", 0.8912, 0.3654, 0.6321], ["O", 0.5261, 0.4986, 0.0386], ["O", 0.4069, 0.9469, 0.8024], ["O", 0.1233, 0.0103, 0.9275], ["O", 0.1278, 0.9422, 0.1498], ["B", 0.1553, 0.183, 0.3033], ["Al", 0.1983, 0.703, 0.4917], ["Al", 0.6108, 0.8281, 0.5583], ["O", 0.1871, 0.2774, 0.6766], ["B", 0.0916, 0.4284, 0.1357], ["B", 0.9325, 0.0186, 0.342], ["O", 0.4916, 0.0761, 0.1834], ["O", 0.1465, 0.8709, 0.6713], ["O", 0.3513, 0.5803, 0.0434], ["O", 0.426, 0.9402, 0.3074], ["N", 0.1954, 0.4614, 0.0814], ["O", 0.8291, 0.0516, 0.637], ["O", 0.8447, 0.2107, 0.7364], ["B", 0.8447, 0.4987, 0.8162], ["B", 0.8219, 0.8741, 0.8615], ["B", 0.8964, 0.0967, 0.5383], ["B", 0.4222, 0.1816, 0.8085]]}, "run_times": ["r²SCAN and HSE06 on the channel's crystal in our DFT code (4 atoms): 11 s on 16 vCPUs (Intel Xeon).", "melt, quench and vibrations of the glass with PET-MAD, 6 runs (136 atoms): 2,323 to 4,282 s each on 4 vCPUs (AMD EPYC).", "r²SCAN relaxation of the glass in our DFT code, 6 runs (136 atoms): 368 to 772 s each on 16 vCPUs (Intel Xeon).", "levels of the glass in our DFT code, once with HSE06 and twice with dielectric-dependent PBE0, 6 runs (136 atoms): 414 to 582 s each on 16 vCPUs (Intel Xeon).", "melt and quench of the insulator on the channel with PET-MAD, 10 runs (320 atoms): 1,264 to 1,703 s each on 16 vCPUs (AMD EPYC, Intel Xeon).", "r²SCAN relaxation of the stack in our DFT code, 10 runs (410 atoms): 531 to 2,457 s each on 16 vCPUs (Intel Xeon)."]}